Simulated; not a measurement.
{"formula": "Mg2Ir5BeB2", "space_group": "P4/mbm", "property": "electric field gradients and quadrupole couplings", "method": {"name": "r²SCAN", "program": "dft", "known_error": "These runs use's own PAW data, which differ from the ground state's."}, "notes": ["The gradients are for atoms at rest. Vzz is the tensor's principal value of largest size. A coupling is the size of eQVzz/h, for the isotope's tabulated quadrupole moment Q (Stone, IAEA, INDC(NDS)-0833, 2021). A site's number counts its element's sites in the structure's order.", "Spin–orbit coupling is left out, which can move the gradients at and beside Ir. In our tests it moved some heavy elements' by next to nothing, and Bi's in Bi₂Se₃ by over half."], "caution": "Some of these results are doubtful; see the notes after them.", "values": {"sites": {"Mg": {"Vzz_1e21_V_per_m2": -0.68, "asymmetry": 0.37, "isotope": "25Mg", "quadrupole_coupling_size_MHz": 3.26, "highest_NQR_line_MHz": 0.954}, "Ir1": {"Vzz_1e21_V_per_m2": -9.7, "asymmetry": 0.87, "Vzz_axis": "at right angles to c", "isotope": "191Ir", "quadrupole_coupling_size_MHz": 191, "highest_NQR_line_MHz": 107}, "Ir2": {"Vzz_1e21_V_per_m2": 6.34, "asymmetry": 0.18, "Vzz_axis": "at right angles to c", "isotope": "191Ir", "quadrupole_coupling_size_MHz": 125, "highest_NQR_line_MHz": 62.9}, "Be": {"Vzz_1e21_V_per_m2": 0.12, "asymmetry": 0.0, "isotope": "9Be", "quadrupole_coupling_size_MHz": 0.149, "highest_NQR_line_MHz": 0.074}, "B": {"Vzz_1e21_V_per_m2": 0.31, "asymmetry": 0.18, "isotope": "11B", "quadrupole_coupling_size_MHz": 0.306, "highest_NQR_line_MHz": 0.154}}}, "structure": {"cell": {"a": 9.21, "c": 2.879}, "sites": [["Mg", "4g", 0.1758, 0.6758, 0], ["Ir", "2c", 0, 0.5, 0.5], ["Ir", "8j", 0.0699, 0.2064, 0.5], ["Be", "2a", 0, 0, 0], ["B", "4g", 0.37, 0.87, 0]], "relaxed_in": "r²SCAN", "starting_structure": "a calculated one from the Materials Project"}, "ground_state": {"method": "r²SCAN", "program": "dft", "energy_above_hull_meV_per_atom": 0, "magnetic_order": "none"}, "notes_on_the_results": {"notes": ["At Ir1, a coarser mesh of k-points changes the gradient by 6%.", "At Ir2, a coarser mesh of k-points changes the gradient by 6%.", "By Löwdin's projections in the DFT code, Ir1's d orbitals hold 8.09 electrons, and dxy + dx²−y² − (dxz + dyz)/2 − dz² is +0.30, with z along the axis of Vzz; Ir2's d orbitals hold 8.08 electrons, and dxy + dx²−y² − (dxz + dyz)/2 − dz² is −0.24, with z along the axis of Vzz. These counts move charge from anions to cations, so they compare only between sites with like neighbours, and to about 0.03 electron. A positive imbalance makes Vzz more positive, but uneven p orbitals, which aren't counted, often outweigh it.", "The gradient at Ir1 and Ir2 is less sure than the known error says.", "At Mg, Be and B, a coarser mesh of k-points may change the gradient by up to a quarter, or by 0.04 × 10²¹ V/m² where it is small.", "Where the asymmetry is near 1, Vzz's sign and axis say little."]}, "run_times": {"this_property": ["r²SCAN single point with electric field gradients (20 atoms, 750 k-points): 2.8 min on 4 vCPUs (Intel Xeon).", "r²SCAN single point with electric field gradients on a coarser k-mesh as a check (20 atoms, 352 k-points): 80 s on 4 vCPUs (Intel Xeon).", "r²SCAN single point (20 atoms, 352 k-points): 18 s on 16 vCPUs (AMD EPYC).", "Together these used 21 vCPU-minutes."]}}